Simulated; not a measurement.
{"formula": "BaCaMgSbP", "space_group": "Cmc2_1", "property": "point defect", "of": {"defect": "Ni on Mg's site"}, "method": {"name": "HSE06 supercell at one k-point, with the atoms held where r²SCAN+rVV10 left them after a search in PBEsol, and corrected for its size", "program": "VASP 6.6.1, with our DFT code for the band gap and the permittivities, and pydefect 0.10.1 for the correction", "known_error": "Twelve levels of V to Ni in five semiconductors, none an oxide or halide, lay 0.2 eV too near the valence band on average and up to 0.75."}, "notes": ["Charges from +4 to −2 were calculated, in a supercell of 50 atoms whose images lie 11.8 Å apart. There, at one mean-value k-point, away from Γ, VASP relaxed 33 defect structures with PBEsol, and then, with r²SCAN+rVV10, the best at each charge that the defect held. A relaxation stops, often at its first step in the second functional, once it is predicted to gain under 4 meV more in the first or 8 meV in the second, and that gain is counted. One that runs out of steps may have up to 50 meV left. The size correction (after Kumagai and Oba) uses a static permittivity of 13.8 to 16.6 by axis.", "Where Ni has a partly filled d or f shell, its levels are less sure, since its structures and spins come from semilocal functionals, and a hybrid too can misplace such a shell.", "An electron that might trap itself beside it wasn't sought. Only the nearest neighbours are listed, so longer bonds may be left out.", "The remaining notes are on the crystal's structure and ground state.", "Without spin–orbit coupling, a narrow gap in r²SCAN+rVV10 of a compound of Sb, Te, Hg or Tl can be too wide as well as too narrow."], "values": {"host_band_gap_eV": 1.3, "stable_charges": [0, -1], "transition_levels": [{"charges": "0/-1", "above_valence_band_eV": 0.6, "below_conduction_band_eV": 0.7}]}, "structure": {"cell": {"a": 4.514, "b": 17.364, "c": 7.668}, "sites": [["Ba", "4a", 0, 0.2166, 0], ["Ca", "4a", 0, 0.0333, 0.3654], ["Mg", "4a", 0, 0.4073, 0.1951], ["Sb", "4a", 0, 0.4344, 0.5741], ["P", "4a", 0, 0.1574, 0.6087]], "relaxed_in": "r²SCAN+rVV10", "starting_structure": "a calculated one from the Open Quantum Materials Database"}, "ground_state": {"method": "r²SCAN+rVV10", "program": "our DFT code", "energy_above_hull_meV_per_atom": 21, "magnetic_order": "none"}, "notes_on_the_results": {"notes": ["VASP then ran HSE06 on five of the defect's structures and on the perfect cell, with the atoms held. Those are the states that were stable in r²SCAN or might become so, with any other spin that lay lowest in PBEsol but that neither of the two could hold, and the hybrid hasn't tested any other charge. The valence-band top is the perfect cell's highest level, moved by r²SCAN's step from its k-point to the true top, and the gap of 1.3 eV is HSE06's by our DFT code. These values leave out spin–orbit coupling, which narrows the ground state's gap by 0.08 eV.", "As the Fermi level rises through the gap, the defect's charge goes from 0 to −1. (0/−1) lies 0.60 eV above the valence-band top and 0.70 eV below the conduction-band bottom. No positive state was found to be stable in the gap (though the crossing (+1/0) lies only 0.24 eV inside the valence band).", "Counting from the valence-band top, the study from r²SCAN+rVV10's energies, in the same gap, has (+1/0) at 0.06 eV; (0/−1) at 0.75 eV.", "At a charge of 0, with two unpaired electrons and 86% of the atoms' spin on one Ni, it has 2 P at 2.40 Å and 2 Sb at 2.82 to 2.86 Å, where Mg had 2 P at 2.61 Å and 2 Sb at 2.90 to 2.94 Å. At a charge of −1, with one unpaired electron and 98% of the atoms' spin on one Ni, it has 2 P at 2.41 Å and 2 Sb at 2.84 to 2.91 Å, where Mg had 2 P at 2.61 Å and 2 Sb at 2.90 to 2.94 Å."]}, "run_times": {"this_property": ["Our DFT code, r²SCAN single point, 2 runs (10 atoms): 9 s (36 k-points) and 18 s (160 k-points) on 4 vCPUs (AMD EPYC).", "Our DFT code, r²SCAN single point with band energies, 2 runs (10 atoms, 36 k-points): 15 s (bands at 17 k-points) and 26 s (bands at 62 k-points) on 4 vCPUs (AMD EPYC).", "Our DFT code, HSE06 single point with band energies (10 atoms, 48 k-points, bands at 1 k-point): 1.9 min on 16 vCPUs (Intel Xeon).", "Our DFT code, r²SCAN single point with band energies (10 atoms, 80 k-points, bands at 4 k-points): 23 s on 4 vCPUs (Intel Xeon).", "Our DFT code, r²SCAN DFPT Γ-point phonons, permittivity and Born charges with their ground state (10 atoms, 80 k-points, 270-point k-mesh for the density and further k-points of its own for the field's response): 2.5 min on 16 vCPUs (Intel Xeon).", "pydefect, finite-size charge corrections, 43 runs: 1 to 4 s each on 4 vCPUs (AMD EPYC), summing to 1.8 min.", "Its runs, timed or not, include those on the perfect crystal, and the semilocal search for the defect's structures."]}}